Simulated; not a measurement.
{"material": "amorphous Ta₀.₉Al₀.₁O₂.₀₆N₀.₂₃ on 4H-SiC", "family": "amorphous insulators on GaN and silicon carbide", "design": {"channel": "4H-SiC", "host": "Ta", "guest": "Al", "share": 0.1, "nitrogen": 0.1}, "what": "one cell of amorphous Ta₀.₉Al₀.₁O₂.₀₆N₀.₂₃", "formula": "Al3Ta28N7O64", "method": "Quenched from the melt with the learned potential PET-MAD, which also gave the vibrations, and relaxed with its cell in r²SCAN (our DFT code). The gap with vibrations is from one snapshot, so its difference from the gap at rest is noisy. A gap is at Γ. It passes over one filled level for every 20 anions, and up to as many empty ones that are spread over fewer than ten atoms. The optical permittivity is from r²SCAN in VASP.", "check_against_measurements": {"summary": "Barriers for holes were compared with 18 photoemission values from three groups, mostly of simple oxides on GaN. A change of insulator within one group's values was 0.63 eV off, against 1.03 eV for predicting no change, but among the metal oxides alone it was hardly better than predicting no change. Barriers for electrons failed the same check (1.6 eV off, no better than no change), and oxynitrides, the interface's own dipole and the other properties are unchecked.", "properties": {"barrier for holes": {"bar": "missed, with an error in a change of 0.63 eV, where 0.5 was allowed and predicting no change gives 1.03", "least_change_taken_as_resolved": "0.65 eV"}}, "failed": {"barrier for electrons": "an error in a change of 1.63 eV, against a bar of 0.50 and 1.60 for predicting no change"}}, "known_limit": "Against 12 measured cases on GaN and SiC, ten of this method's conduction edges were within about 0.8 eV, as often high as low. MgO's was about 3 eV too low, and that of an oxide of Al and Ti 1.5 eV too high. So a change in the barrier for electrons between insulators was no better than predicting none.", "caveats": ["By our own rule, a cell is partly crystallised if its cations' strongest Bragg peak is over half a perfect crystal's. Glassy ones have 0.15 to 0.4 of it, and some lie between.", "The hybrid's gaps of these glasses can miss those of real films by about 2 eV either way. Silica's is 9.9 eV against a measured 8.9 (Afanas'ev and Stesmans, 2000), and MgO's barriers on GaN are 2.3 eV for holes and 0.1 for electrons, against a measured 1.2 and 2.8 (Supardan and colleagues, 2019)."], "quench_ps": 13.8, "partly_crystallised": false, "density_g_cm3": 6.603, "optical_permittivity_zz": 3.84, "gap_ev": {"r2scan": 3.558, "hse06": 4.495, "dielectric_dependent_pbe0": 5.341, "dielectric_dependent_pbe0_with_vibrations": 5.065}, "cations": {"Al": {"anions_around": 4.0, "median_bond_angstrom": 1.763}, "Ta": {"anions_around": 5.786, "median_bond_angstrom": 1.983}}, "largest_force_left_ev_angstrom": 0.042, "structure_from_learned_potential": {"lattice_angstrom": [[11.616, 0.0, 0.0], [0.0, 11.616, 0.0], [0.0, 0.0, 11.616]], "sites_fractional": [["Al", 0.6765, 0.9877, 0.805], ["Ta", 0.7147, 0.4056, 0.415], ["O", 0.372, 0.3956, 0.2464], ["O", 0.2355, 0.3232, 0.4044], ["Ta", 0.0643, 0.1205, 0.1503], ["O", 0.2255, 0.1807, 0.2103], ["O", 0.4804, 0.7873, 0.0099], ["Ta", 0.3452, 0.7758, 0.9253], ["O", 0.2097, 0.3233, 0.653], ["O", 0.9188, 0.0909, 0.0587], ["Al", 0.6398, 0.9886, 0.2682], ["N", 0.0562, 0.2935, 0.1477], ["O", 0.4189, 0.0797, 0.9301], ["O", 0.7486, 0.2776, 0.7052], ["Ta", 0.6189, 0.4513, 0.9086], ["Ta", 0.1483, 0.6657, 0.1194], ["O", 0.3306, 0.6277, 0.8646], ["O", 0.5397, 0.9341, 0.7705], ["O", 0.7351, 0.017, 0.6734], ["O", 0.245, 0.3618, 0.0659], ["Ta", 0.2716, 0.2254, 0.5458], ["O", 0.5658, 0.4035, 0.7587], ["O", 0.8524, 0.36, 0.4785], ["O", 0.5908, 0.1297, 0.2269], ["O", 0.5615, 0.9867, 0.5205], ["O", 0.4246, 0.2826, 0.5643], ["O", 0.5257, 0.1591, 0.7299], ["N", 0.941, 0.4169, 0.0148], ["Ta", 0.4866, 0.2644, 0.2466], ["O", 0.4893, 0.2418, 0.0812], ["Ta", 0.9249, 0.4024, 0.1959], ["Ta", 0.1154, 0.4538, 0.7179], ["N", 0.9868, 0.1206, 0.2906], ["Ta", 0.8304, 0.3347, 0.8276], ["Ta", 0.2821, 0.6522, 0.5397], ["O", 0.6123, 0.4841, 0.0778], ["O", 0.6536, 0.0739, 0.9384], ["O", 0.0003, 0.6846, 0.0369], ["N", 0.5632, 0.8596, 0.314], ["Ta", 0.316, 0.4842, 0.9639], ["Ta", 0.9192, 0.5608, 0.9318], ["O", 0.0289, 0.5666, 0.8067], ["O", 0.8099, 0.7615, 0.3135], ["O", 0.8051, 0.6457, 0.0121], ["Ta", 0.0981, 0.3272, 0.9748], ["O", 0.588, 0.3561, 0.3165], ["O", 0.1546, 0.5471, 0.01], ["O", 0.5884, 0.6156, 0.9115], ["O", 0.335, 0.9074, 0.3785], ["O", 0.714, 0.3116, 0.9394], ["Ta", 0.1933, 0.3514, 0.251], ["O", 0.3785, 0.7738, 0.5703], ["Ta", 0.146, 0.8233, 0.3284], ["Ta", 0.4187, 0.0394, 0.7717], ["O", 0.2692, 0.7189, 0.249], ["O", 0.5896, 0.7315, 0.4879], ["Ta", 0.6574, 0.7132, 0.3362], ["O", 0.2129, 0.0951, 0.4332], ["N", 0.3849, 0.585, 0.0879], ["Ta", 0.8681, 0.7146, 0.1577], ["O", 0.4068, 0.1664, 0.3484], ["O", 0.6608, 0.2113, 0.5074], ["O", 0.2219, 0.7836, 0.0289], ["O", 0.8922, 0.0799, 0.5233], ["O", 0.2292, 0.5644, 0.6645], ["O", 0.0612, 0.9184, 0.4295], ["O", 0.6808, 0.7121, 0.1587], ["Ta", 0.5757, 0.2947, 0.6399], ["Ta", 0.306, 0.0443, 0.2897], ["Ta", 0.4889, 0.8614, 0.4606], ["O", 0.2088, 0.3983, 0.8583], ["O", 0.0315, 0.4554, 0.5849], ["O", 0.0682, 0.2256, 0.5166], ["O", 0.1618, 0.7156, 0.4605], ["O", 0.4537, 0.4134, 0.9338], ["N", 0.7918, 0.492, 0.833], ["O", 0.7962, 0.3426, 0.2565], ["O", 0.6178, 0.4242, 0.5413], ["O", 0.8671, 0.8713, 0.105], ["O", 0.7944, 0.9212, 0.8802], ["Ta", 0.0309, 0.0822, 0.4398], ["Ta", 0.5258, 0.0857, 0.0567], ["Al", 0.0007, 0.3561, 0.4776], ["O", 0.1117, 0.1711, 0.9766], ["O", 0.4093, 0.0186, 0.1589], ["O", 0.6585, 0.9694, 0.1173], ["O", 0.0356, 0.3917, 0.3308], ["O", 0.7424, 0.0054, 0.3725], ["N", 0.0406, 0.7502, 0.234], ["O", 0.1666, 0.9721, 0.2208], ["Ta", 0.3626, 0.5713, 0.2542], ["Ta", 0.5594, 0.6379, 0.0724], ["O", 0.5177, 0.6244, 0.2633], ["O", 0.9066, 0.5597, 0.213], ["Ta", 0.7977, 0.9881, 0.0235], ["O", 0.0037, 0.3304, 0.8138], ["Ta", 0.7276, 0.0665, 0.5217], ["O", 0.3541, 0.5662, 0.4284], ["O", 0.7192, 0.5581, 0.3737], ["O", 0.1913, 0.522, 0.2286], ["O", 0.3143, 0.0964, 0.6534], ["O", 0.3245, 0.8937, 0.8205]]}, "structure_after_r2scan": {"lattice_angstrom": [[11.443, 0.275, -0.324], [0.275, 11.799, 0.301], [-0.324, 0.301, 11.701]], "sites_fractional": [["Al", 0.6659, 0.9975, 0.7591], ["Ta", 0.7239, 0.402, 0.4118], ["O", 0.3679, 0.3951, 0.2619], ["O", 0.2339, 0.3238, 0.4118], ["Ta", 0.0599, 0.1335, 0.1602], ["O", 0.2258, 0.1901, 0.2242], ["O", 0.474, 0.7771, 0.0131], ["Ta", 0.337, 0.7736, 0.925], ["O", 0.2159, 0.3276, 0.6568], ["O", 0.9132, 0.0988, 0.0762], ["Al", 0.6316, 0.9765, 0.2667], ["N", 0.0526, 0.3059, 0.1465], ["O", 0.4244, 0.0809, 0.9305], ["O", 0.7612, 0.2667, 0.7166], ["Ta", 0.6132, 0.4499, 0.9024], ["Ta", 0.1418, 0.6689, 0.1137], ["O", 0.3194, 0.6323, 0.8644], ["O", 0.5428, 0.916, 0.7768], ["O", 0.7478, 0.9563, 0.6491], ["O", 0.2419, 0.3708, 0.0714], ["Ta", 0.2724, 0.2291, 0.5537], ["O", 0.5659, 0.3805, 0.7601], ["O", 0.8592, 0.3301, 0.474], ["O", 0.5913, 0.1274, 0.2429], ["O", 0.5616, 0.9694, 0.5065], ["O", 0.4325, 0.2733, 0.576], ["O", 0.5648, 0.123, 0.7341], ["N", 0.938, 0.4314, 0.0018], ["Ta", 0.4858, 0.2567, 0.2674], ["O", 0.4579, 0.2505, 0.105], ["Ta", 0.92, 0.4145, 0.1875], ["Ta", 0.1122, 0.459, 0.7133], ["N", 0.9915, 0.1395, 0.3018], ["Ta", 0.8357, 0.3476, 0.8283], ["Ta", 0.2872, 0.6452, 0.5364], ["O", 0.62, 0.4742, 0.0717], ["O", 0.6531, 0.1454, 0.0059], ["O", 0.9908, 0.6945, 0.0245], ["N", 0.5598, 0.8467, 0.3075], ["Ta", 0.3116, 0.489, 0.9659], ["Ta", 0.9086, 0.5748, 0.915], ["O", 0.0173, 0.5692, 0.7905], ["O", 0.8128, 0.7603, 0.2997], ["O", 0.7944, 0.6596, 0.9911], ["Ta", 0.097, 0.3339, 0.9767], ["O", 0.5903, 0.3519, 0.3246], ["O", 0.1509, 0.5613, 0.0004], ["O", 0.5743, 0.6111, 0.9075], ["O", 0.3316, 0.8981, 0.3764], ["O", 0.7281, 0.325, 0.9423], ["Ta", 0.1909, 0.3572, 0.2536], ["O", 0.3891, 0.7569, 0.5663], ["Ta", 0.1479, 0.8289, 0.3158], ["Ta", 0.4212, 0.0258, 0.7814], ["O", 0.2696, 0.7144, 0.2432], ["O", 0.6088, 0.7185, 0.4848], ["Ta", 0.6665, 0.7071, 0.3303], ["O", 0.2211, 0.0913, 0.4464], ["N", 0.3875, 0.5746, 0.091], ["Ta", 0.8611, 0.7265, 0.1382], ["O", 0.4106, 0.1599, 0.3694], ["O", 0.6638, 0.1814, 0.5213], ["O", 0.2159, 0.7848, 0.0239], ["O", 0.9031, 0.0695, 0.526], ["O", 0.2235, 0.5637, 0.6594], ["O", 0.0677, 0.921, 0.4157], ["O", 0.6824, 0.6952, 0.155], ["Ta", 0.5905, 0.279, 0.643], ["Ta", 0.3078, 0.0483, 0.3031], ["Ta", 0.4965, 0.8431, 0.4576], ["O", 0.2058, 0.4036, 0.8612], ["O", 0.0259, 0.4509, 0.5772], ["O", 0.0786, 0.219, 0.5279], ["O", 0.1672, 0.7168, 0.448], ["O", 0.4494, 0.4157, 0.9279], ["N", 0.7809, 0.5017, 0.8187], ["O", 0.7935, 0.3601, 0.251], ["O", 0.6341, 0.4015, 0.5426], ["O", 0.8404, 0.8788, 0.0847], ["O", 0.7671, 0.9991, 0.8768], ["Ta", 0.0416, 0.0808, 0.4463], ["Ta", 0.5135, 0.104, 0.0698], ["Al", 0.0077, 0.349, 0.4755], ["O", 0.1101, 0.1789, 0.9898], ["O", 0.4069, 0.0276, 0.1796], ["O", 0.6378, 0.9702, 0.1154], ["O", 0.0325, 0.395, 0.3287], ["O", 0.7479, 0.9858, 0.3656], ["N", 0.0383, 0.764, 0.2176], ["O", 0.1646, 0.9868, 0.2195], ["Ta", 0.3676, 0.5672, 0.2581], ["Ta", 0.5584, 0.6247, 0.069], ["O", 0.5239, 0.6137, 0.2653], ["O", 0.913, 0.5688, 0.1982], ["Ta", 0.7762, 0.0246, 0.0288], ["O", 0.0075, 0.3364, 0.8139], ["Ta", 0.7409, 0.0414, 0.5116], ["O", 0.3584, 0.5601, 0.4295], ["O", 0.7388, 0.5538, 0.3839], ["O", 0.1868, 0.526, 0.2236], ["O", 0.322, 0.0975, 0.6636], ["O", 0.3202, 0.9006, 0.8214]]}, "run_times": ["r²SCAN and HSE06 on the channel's crystal in our DFT code (8 atoms): 8 s on 16 vCPUs (Intel Xeon).", "melt, quench and vibrations of the glass with PET-MAD, 6 runs (102 atoms): 1,990 to 2,367 s each on 4 vCPUs (AMD EPYC).", "r²SCAN relaxation of the glass in our DFT code, 6 runs (102 atoms): 331 to 698 s each on 16 vCPUs (Intel Xeon).", "levels of the glass in our DFT code, once with HSE06 and twice with dielectric-dependent PBE0, 6 runs (102 atoms): 320 to 874 s each on 16 vCPUs (Intel Xeon).", "melt and quench of the insulator on the channel with PET-MAD, 10 runs (278 atoms): 558 to 1,229 s each on 16 vCPUs (AMD EPYC, Intel Xeon).", "r²SCAN relaxation of the stack in our DFT code, 10 runs (374 atoms): 232 to 810 s each on 16 vCPUs (Intel Xeon)."]}